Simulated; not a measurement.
{"material": "amorphous SiO₂/largely crystalline HfO₂ with an oxide layer of 50% Pm and 50% Sm, at 10.9×10¹⁴ cations/cm²", "family": "thinner and thicker dipole layers between amorphous silica and largely crystalline hafnia", "design": {"dopant": "Pm", "codopant": "Sm", "share": 50, "cations": 12}, "added_cations_1e14_per_cm2": {"Pm": 5.44, "Sm": 5.44}, "method": "Learned potentials made this structure. NEP89 quenched the two films, and PET-MAD relaxed them, and then, with every mass set to 25 u, melted the middle of the stack at 5000 K, held it at 3200 K for 4.5 ps, cooled it to 1400 K in 9 ps and then to 100 K, and relaxed it. r²SCAN in our DFT code at 500 eV (PAW, Γ point, dipole correction) then relaxed it for up to 12 steps, towards 0.12 eV/Å. Atoms tagged 0 stayed where the potentials put them, and those tagged 2 moved as one body. The undoped stacks' and crystalline oxides' values were calculated beforehand in our DFT code, with the same PAW files. A threshold shift is the vacuum step of a blank, which is the same stack with a layer of HfO₂, less this stack's. The learned potential is poor for open 4f shells, so it melted La in place of Pm, and only the DFT relaxation tells the two apart. There Pm is trivalent, with its 4f electrons held in the core, so their levels are left out of the gap. The learned potential is poor for open 4f shells, so it melted Y in place of Sm, and only the DFT relaxation tells the two apart. There Sm is trivalent, with its 4f electrons held in the core, so their levels are left out of the gap. The blank's layer has as many cations as this one. What HSE06 adds to the blank is taken from a blank with eight. No cell was tested for whether bonds still join the silica to the hafnia.", "check_against_measurements": "At this dose the method failed its check. With La, Al and Y, mean shifts from the blank were 0.37 V off, where predicting no shift gives 0.29, though the three came out in the measured order. From the stack with no layer, which wasn't the check's zero, they were 0.20 V off. The measured values were interpolated or scaled from other doses, and the other elements and quantities are unchecked at this one. No measured shift was compared for Pm. No measured shift was compared for Sm.", "limits": "There is no silicon channel, gate metal or fixed charge, and the layer was put at the interface by hand. The potentials have no explicit long-range electrostatics. PET-MAD's energies favour large dipoles more than r²SCAN's do, so it probably exaggerates differences between layers. The slab's free faces can set its gap. The melt's height is fixed by an assumed volume for each oxide, which the added thickness mostly repeats.", "note": "This is one small glass. Its step scatters from glass to glass by 0.6 to 1.2 V, depending on the layer, so only the mean of many is a prediction. A state's shares are as our DFT code divides it among the atoms, and another division would give other shares.", "caution": "Some of these results are doubtful; see the notes after them.", "zero_of_the_shifts": "The blank only adds HfO₂ to HfO₂, which should shift nothing, yet its vacuum step lies 0.41 ± 0.05 V from that of the stack with no layer, for an unknown cause. So the zero of these shifts is unsure by about that much, and those from the blank were mostly more negative than the measured ones.", "threshold_shift_of_all_cells_V": {"mean": -0.766, "standard_error": 0.071, "cells": 128, "mean_from_the_stack_with_no_layer": -0.356}, "r2SCAN": {"vacuum_step_hafnia_less_silica_eV": -2.026, "slab_gap_eV": 3.838, "highest_filled_state_shares": {"O": 0.95, "Si": 0.03, "Hf": 0.0, "Sm": 0.01, "Pm": 0.01}, "lowest_empty_state_shares": {"O": 0.4, "Si": 0.0, "Hf": 0.6, "Sm": 0.0, "Pm": 0.0}, "threshold_shift_V": 0.166, "largest_force_left_eV_per_angstrom": 0.108, "dopants": {"Pm": {"effective_coordination_number": 4.89, "oxygen_bond_angstrom": 2.362, "share_of_its_oxygens_on_Si": 0.48, "share_of_its_oxygens_on_Hf": 0.37}, "Sm": {"effective_coordination_number": 5.2, "oxygen_bond_angstrom": 2.315, "share_of_its_oxygens_on_Si": 0.18, "share_of_its_oxygens_on_Hf": 0.59}}, "Si_O_Si_bridges": 43, "oxygens_on_one_Si": 11, "O_O_bonds": 0}, "structure_from_the_learned_potentials": {"cell_angstrom": [10.5, 10.5, 31.0], "elements": "O Si O O O O Si O O O Si O O Si O O Si Si Si O O Si O O O Si Si O Si O O O Si O O Si Si O O Si O Si O Si O O O O Si Si O O Si O O Si O O Si O O O O O O O Si O O O Si O O O Hf O O O O O Hf O O Hf O O Hf O O O Hf O O O Hf O O O Hf O Hf O O O O O O O O O O O Hf O O Hf Hf Hf O O Hf O O Hf Hf Hf Hf Hf Hf Hf O O O Hf Hf Hf O O O O O O Hf O Sm Sm O O O O Pm Pm O O Sm Sm O O O O Sm O Pm O Sm O Pm O O O Pm O O Pm", "tags": "010010001011001101110100101100110100100110001000000100100001011101101111112212221112112212212112212111222112122222112122222121222111111121111212111111111111111111111111111111", "positions_angstrom": [[7.891, 5.193, 6.49], [9.34, 1.729, 10.83], [6.822, 0.282, 8.22], [1.609, 0.13, 8.17], [1.858, 2.151, 10.34], [0.536, 1.276, 6.049], [8.693, 3.921, 7.154], [8.406, 7.182, 8.191], [3.741, 8.722, 12.299], [0.491, 7.145, 8.083], [8.96, 4.642, 10.259], [7.84, 1.793, 10.032], [2.058, 3.404, 5.54], [9.74, 7.282, 9.13], [9.69, 6.088, 10.249], [7.144, 9.145, 10.137], [4.563, 2.6, 8.428], [3.478, 8.959, 10.734], [3.147, 4.075, 13.706], [8.547, 1.659, 12.386], [5.439, 8.671, 7.923], [0.554, 9.401, 11.144], [3.94, 5.146, 5.401], [1.858, 6.798, 5.81], [2.651, 4.877, 9.793], [4.308, 0.776, 6.1], [6.052, 5.748, 11.19], [2.04, 9.72, 10.558], [6.03, 9.64, 9.073], [7.02, 7.79, 6.017], [6.366, 9.844, 12.638], [6.938, 0.312, 15.035], [7.302, 1.797, 8.486], [10.163, 8.578, 10.033], [4.41, 7.724, 5.655], [0.564, 7.515, 6.487], [7.094, 8.667, 11.689], [9.622, 7.086, 5.859], [4.414, 2.258, 5.351], [2.824, 3.44, 10.564], [10.254, 0.327, 11.437], [1.221, 1.483, 8.972], [6.127, 2.892, 8.526], [3.434, 6.524, 6.137], [7.445, 4.851, 10.923], [3.928, 3.719, 7.474], [5.436, 10.142, 5.742], [4.317, 1.161, 7.691], [8.194, 6.815, 6.611], [3.628, 3.622, 5.885], [8.135, 2.38, 7.202], [5.465, 4.994, 12.474], [0.884, 2.815, 6.469], [3.536, 6.479, 7.747], [10.145, 1.455, 9.334], [1.424, 10.497, 6.548], [8.848, 4.271, 8.715], [2.868, 0.084, 5.812], [5.616, 8.594, 6.306], [9.685, 3.417, 11.017], [0.703, 9.109, 6.23], [6.303, 7.265, 11.66], [4.454, 10.108, 14.653], [4.675, 9.837, 10.007], [10.112, 3.799, 6.381], [4.205, 2.767, 9.996], [3.633, 6.118, 9.328], [1.507, 2.741, 7.985], [5.15, 5.718, 9.832], [8.528, 8.502, 12.337], [5.978, 9.682, 14.237], [3.252, 7.491, 10.067], [6.327, 9.89, 18.071], [10.08, 5.888, 21.985], [10.049, 0.569, 24.119], [8.302, 9.953, 23.832], [1.208, 2.432, 16.902], [6.55, 9.631, 25.644], [8.3, 7.229, 23.64], [8.297, 1.98, 23.633], [9.942, 2.397, 18.004], [10.205, 8.389, 21.542], [1.278, 5.963, 19.849], [4.799, 8.484, 25.222], [8.284, 2.054, 16.907], [8.506, 5.858, 19.952], [1.298, 8.485, 25.225], [1.298, 4.707, 23.835], [6.514, 6.348, 21.881], [4.798, 9.954, 23.83], [8.298, 3.231, 25.219], [10.088, 3.289, 21.703], [8.299, 4.704, 23.833], [1.344, 7.314, 16.468], [6.53, 10.134, 20.08], [3.05, 1.938, 25.589], [3.053, 7.19, 25.597], [5.101, 8.994, 20.898], [6.549, 5.818, 24.124], [3.069, 1.114, 21.908], [9.918, 9.798, 20.096], [8.294, 0.693, 19.913], [4.796, 4.706, 23.834], [6.546, 7.19, 25.592], [6.548, 1.939, 25.587], [4.672, 6.442, 19.615], [8.753, 3.154, 19.585], [4.795, 7.231, 23.637], [2.763, 8.391, 21.336], [4.796, 1.98, 23.633], [10.045, 1.937, 25.592], [1.298, 9.955, 23.832], [3.048, 0.569, 24.118], [1.295, 7.233, 23.643], [4.773, 0.867, 19.9], [8.344, 2.174, 21.4], [8.3, 8.483, 25.223], [1.289, 7.05, 21.521], [3.047, 9.631, 25.645], [1.295, 1.982, 23.635], [4.797, 3.231, 25.219], [10.05, 9.63, 25.648], [10.046, 7.188, 25.601], [0.696, 9.134, 17.054], [10.048, 5.821, 24.127], [1.088, 1.871, 21.49], [1.297, 3.233, 25.221], [6.55, 0.568, 24.117], [3.047, 5.821, 24.126], [10.179, 4.671, 20.064], [2.984, 9.212, 18.519], [4.152, 1.677, 16.943], [6.569, 0.792, 21.909], [8.436, 7.137, 21.481], [4.62, 7.124, 21.474], [4.958, 2.202, 21.471], [6.548, 4.379, 25.647], [0.117, 8.443, 18.846], [6.667, 3.312, 21.366], [9.963, 0.723, 21.937], [7.954, 8.701, 20.336], [10.048, 4.378, 25.649], [3.227, 10.022, 20.34], [3.047, 4.379, 25.649], [2.666, 1.645, 15.372], [8.127, 10.386, 16.944], [3.283, 5.641, 14.179], [2.954, 3.747, 12.127], [0.759, 8.857, 12.683], [5.895, 4.498, 17.151], [2.672, 8.24, 14.144], [9.243, 10.178, 13.532], [2.112, 10.042, 15.867], [10.178, 4.452, 17.935], [3.003, 6.834, 18.15], [6.204, 2.685, 16.083], [4.193, 7.573, 16.433], [3.033, 5.968, 22.064], [10.099, 0.311, 18.06], [2.73, 4.844, 17.349], [2.998, 3.037, 18.409], [9.654, 9.301, 15.822], [6.59, 2.909, 12.55], [4.278, 3.503, 20.151], [4.408, 9.71, 16.919], [1.302, 0.215, 20.26], [5.569, 5.942, 15.038], [4.316, 3.062, 14.328], [1.793, 3.495, 14.428], [6.334, 8.193, 14.74], [0.886, 4.97, 16.081], [6.994, 3.867, 14.509], [1.108, 2.885, 19.702], [6.392, 4.789, 19.424]]}, "structure_after_r2SCAN": {"cell_angstrom": [10.5, 10.5, 31.0], "elements": "O Si O O O O Si O O O Si O O Si O O Si Si Si O O Si O O O Si Si O Si O O O Si O O Si Si O O Si O Si O Si O O O O Si Si O O Si O O Si O O Si O O O O O O O Si O O O Si O O O Hf O O O O O Hf O O Hf O O Hf O O O Hf O O O Hf O O O Hf O Hf O O O O O O O O O O O Hf O O Hf Hf Hf O O Hf O O Hf Hf Hf Hf Hf Hf Hf O O O Hf Hf Hf O O O O O O Hf O Sm Sm O O O O Pm Pm O O Sm Sm O O O O Sm O Pm O Sm O Pm O O O Pm O O Pm", "tags": "010010001011001101110100101100110100100110001000000100100001011101101111112212221112112212212112212111222112122222112122222121222111111121111212111111111111111111111111111111", "positions_angstrom": [[7.891, 5.193, 6.49], [9.318, 1.708, 10.859], [6.822, 0.282, 8.22], [1.609, 0.13, 8.17], [1.86, 2.122, 10.339], [0.536, 1.276, 6.049], [8.693, 3.921, 7.154], [8.406, 7.182, 8.191], [3.7, 8.491, 12.268], [0.491, 7.145, 8.083], [8.943, 4.628, 10.259], [7.829, 1.808, 10.034], [2.058, 3.404, 5.54], [9.74, 7.282, 9.13], [9.656, 6.086, 10.26], [7.211, 9.157, 10.063], [4.563, 2.6, 8.428], [3.467, 8.878, 10.738], [3.103, 3.906, 13.552], [8.486, 1.597, 12.382], [5.439, 8.671, 7.923], [0.556, 9.382, 11.155], [3.94, 5.146, 5.401], [1.858, 6.798, 5.81], [2.541, 4.85, 9.647], [4.308, 0.776, 6.1], [6.002, 5.698, 11.123], [2.056, 9.712, 10.608], [6.03, 9.64, 9.073], [7.02, 7.79, 6.017], [6.266, 9.708, 12.479], [6.836, -0.059, 14.904], [7.302, 1.797, 8.486], [10.168, 8.578, 10.032], [4.41, 7.724, 5.655], [0.564, 7.515, 6.487], [7.094, 8.6, 11.578], [9.622, 7.086, 5.859], [4.414, 2.258, 5.351], [2.771, 3.457, 10.463], [10.257, 0.307, 11.481], [1.221, 1.483, 8.972], [6.127, 2.892, 8.526], [3.434, 6.524, 6.137], [7.396, 4.782, 10.875], [3.928, 3.719, 7.474], [5.436, 10.142, 5.742], [4.317, 1.161, 7.691], [8.194, 6.815, 6.611], [3.628, 3.622, 5.885], [8.135, 2.38, 7.202], [5.45, 5.001, 12.45], [0.884, 2.815, 6.469], [3.536, 6.479, 7.747], [10.148, 1.438, 9.369], [1.424, 10.497, 6.548], [8.848, 4.271, 8.715], [2.868, 0.084, 5.812], [5.616, 8.594, 6.306], [9.654, 3.408, 11.048], [0.703, 9.109, 6.23], [6.3, 7.222, 11.432], [4.318, 9.963, 14.399], [4.683, 9.771, 10.038], [10.112, 3.799, 6.381], [4.182, 2.779, 9.985], [3.568, 6.082, 9.296], [1.507, 2.741, 7.985], [5.054, 5.605, 9.808], [8.476, 8.421, 12.321], [5.82, 9.444, 14.026], [3.174, 7.457, 10.008], [6.152, 9.204, 17.937], [9.883, 5.302, 21.722], [9.861, 0.023, 23.848], [8.114, 9.406, 23.561], [1.116, 1.989, 16.528], [6.362, 9.084, 25.373], [8.112, 6.683, 23.369], [8.109, 1.433, 23.362], [9.938, 1.912, 17.665], [10.042, 7.785, 21.245], [1.075, 5.309, 19.621], [4.61, 7.937, 24.95], [8.296, 1.578, 16.575], [8.285, 5.286, 19.687], [1.11, 7.939, 24.954], [1.11, 4.16, 23.564], [6.328, 5.763, 21.629], [4.61, 9.408, 23.558], [8.11, 2.684, 24.948], [9.898, 2.714, 21.419], [8.111, 4.158, 23.561], [1.144, 6.889, 16.14], [6.326, 9.526, 19.894], [2.862, 1.392, 25.317], [2.865, 6.643, 25.326], [4.824, 8.507, 20.808], [6.361, 5.272, 23.852], [2.897, 0.552, 21.636], [9.731, 9.207, 19.82], [8.066, 0.074, 19.576], [4.608, 4.159, 23.562], [6.357, 6.644, 25.321], [6.36, 1.392, 25.315], [4.626, 5.925, 19.355], [8.597, 2.553, 19.268], [4.607, 6.684, 23.366], [2.56, 7.59, 20.475], [4.608, 1.433, 23.361], [9.857, 1.391, 25.32], [1.11, 9.408, 23.561], [2.86, 0.023, 23.846], [1.107, 6.686, 23.371], [4.59, 0.33, 19.609], [8.171, 1.592, 21.066], [8.112, 7.936, 24.952], [1.1, 6.439, 21.238], [2.859, 9.085, 25.374], [1.107, 1.436, 23.364], [4.609, 2.684, 24.947], [9.862, 9.083, 25.377], [9.858, 6.641, 25.33], [0.599, 8.731, 16.773], [9.86, 5.274, 23.855], [0.889, 1.296, 21.217], [1.109, 2.686, 24.95], [6.362, 0.021, 23.846], [2.859, 5.274, 23.854], [9.941, 4.098, 19.776], [2.678, 8.971, 18.15], [4.08, 1.315, 16.606], [6.396, 0.241, 21.655], [8.25, 6.543, 21.228], [4.445, 6.572, 21.191], [4.789, 1.646, 21.203], [6.36, 3.832, 25.375], [-0.117, 7.899, 18.508], [6.516, 2.733, 21.071], [9.735, 0.167, 21.667], [7.741, 8.121, 20.163], [9.86, 3.831, 25.377], [3.024, 9.49, 20.039], [2.858, 3.832, 25.377], [2.665, 1.212, 14.905], [7.994, 9.887, 16.843], [3.234, 5.423, 14.144], [2.866, 3.905, 11.974], [0.71, 8.802, 12.682], [5.771, 4.116, 17.048], [2.511, 7.873, 13.992], [9.18, 10.096, 13.462], [1.985, 9.581, 15.526], [10.074, 3.967, 17.674], [2.766, 6.461, 18.058], [6.2, 2.342, 15.844], [4.001, 7.137, 16.256], [2.863, 5.446, 21.814], [10.072, -0.149, 17.894], [2.607, 4.457, 17.138], [2.912, 2.565, 18.125], [9.572, 9.022, 15.546], [6.566, 2.929, 12.374], [4.15, 3.023, 19.974], [4.323, 9.308, 16.633], [1.095, -0.438, 20.143], [5.418, 5.694, 14.949], [4.304, 2.846, 13.97], [1.759, 3.25, 14.206], [6.012, 7.933, 14.571], [0.846, 4.559, 15.882], [6.927, 3.726, 14.356], [0.935, 2.238, 19.405], [6.196, 4.274, 19.261]]}, "notes_on_the_results": {"known_limit": "Where our DFT code holds a lanthanide's 4f shell in the core, it uses pslibrary's PAW files with an added f projector. That projector was set by agreement with VASP, so a repeat in VASP isn't wholly independent. "}, "run_times": ["melt and quench of 2 cells with the learned potential PET-MAD, 64 runs (174 atoms): 3,325 to 5,804 s each on 4 vCPUs (AMD EPYC, Intel Xeon).", "r²SCAN relaxation in our DFT code, 128 runs (174 atoms): 193 to 1,130 s each on 16 vCPUs (AMD EPYC, Intel Xeon).", "HSE06 single point in our DFT code, 4 runs (174 atoms): 570 to 1,102 s each on 16 vCPUs (AMD EPYC, Intel Xeon)."]}